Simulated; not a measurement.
{"formula": "Na4Al3Ge3O12Br", "space_group": "P-43n", "property": "Pockels effect", "method": {"name": "r²SCAN perturbation theory for χ⁽²⁾, the Raman tensors, the Born charges and the vibrations at Γ, in a clamped cell at 0 K and at low optical frequency", "program": "The DFT code, with our own scripts for combining those by Veithen, Gonze and Ghosez's formula", "known_error": "In our tests on ten bulk crystals with gaps over 1.5 eV in r²SCAN, a main entry was typically 16% from the measured one and 0.6 to 1.3 times it, but three or four times off against films of AlN and GaN, and other entries were rougher."}, "notes": ["r is in Voigt's notation, with x, y and z along a, b and c. Symmetry gives the entries that aren't listed, and all change sign in the inverted crystal.", "Each largest value is over all polarisations of the light and directions of the field. The field's sense, which isn't given, is the one that makes r positive, and its parts' signs follow that.", "A field E changes the refractive index n by −n³rE/2.", "A direction in square brackets is a lattice vector's.", "The remaining notes are on the crystal's structure and ground state.", "The gap in r²SCAN is typically 20 to 30% too narrow, by our tests."], "structure": {"cell": {"a": 9.091}, "sites": [["Na", "8e", 0.1807, 0.1807, 0.1807], ["Al", "6c", 0.25, 0.5, 0], ["Ge", "6d", 0.25, 0, 0.5], ["O", "24i", 0.0704, 0.3559, 0.6447], ["Br", "2a", 0, 0, 0]], "relaxed_in": "r²SCAN", "starting_structure": "a measured one from the Crystallography Open Database"}, "values": {"largest_r_pm_per_V": 0.65, "largest_n3r_pm_per_V": 2.38, "largest_n3r_over_the_permittivity_along_the_field_pm_per_V": 0.47, "of_the_largest_r": {"light_polarised": "along [111]", "field": "along [111]", "electrons_part_pm_per_V": 0.57, "ions_part_pm_per_V": 0.08, "clamped_permittivity_along_the_field": 5.11, "vibrations_that_give_most": [{"frequency_cm-1": 348, "part_pm_per_V": 0.2, "kinetic_energy": "55% on O, 23% on Al and 20% on Ge"}, {"frequency_cm-1": 264, "part_pm_per_V": 0.18, "kinetic_energy": "84% on O"}, {"frequency_cm-1": 849, "part_pm_per_V": -0.18, "kinetic_energy": "82% on O and 12% on Al"}]}, "r_pm_per_V": {"r41": -0.56}, "electrons_parts_pm_per_V": {"r41": -0.5}, "ions_parts_pm_per_V": {"r41": -0.07}, "refractive_index": 1.541}, "ground_state": {"method": "r²SCAN", "program": "dft", "energy_above_hull_meV_per_atom": 0, "magnetic_order": "none"}, "notes_on_the_results": {"notes": ["The electrons' response keeps r²SCAN's own gap, which is about 4.7 eV on its k-mesh, though a mesh can miss the band edges. The cell is clamped, as above its acoustic resonances, so the part that a piezoelectric strain adds is left out.", "The product n³r is largest for about the same light and field as r.", "The ratio of n³r to the clamped permittivity along the field is largest for about the same light and field as r."]}, "run_times": {"this_property": ["r²SCAN DFPT Raman tensors and χ⁽²⁾ with their ground state (46 atoms, 2×2×2 k-mesh, 3×3×3 k-mesh for the density and further k-points of its own for the field's response): 3.3 min on 16 vCPUs (Intel Xeon).", "r²SCAN DFPT Γ-point phonons, permittivity and Born charges with their ground state (46 atoms, 3×3×3 k-mesh, further k-points of its own for the field's response): 4.3 min on 16 vCPUs (Intel Xeon).", "Together these used 2.0 vCPU-hours."]}}